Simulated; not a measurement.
{"series": "A free film of polar orthorhombic (Pca2₁) Hf0.5Zr0.5O2 with (101) faces, 8 layers of cations thick, in a 1×2 cell, at its crystal's own lattice, with n × (OH⁻ added on the polarisation's positive face and H⁺ added on its negative one) in the cell", "what_changes": "the number n", "about": "These values are gathered from the members' own records, and the series may have further members that aren't given here. A pair of members is compared in the methods that have both. The methods disagree on it if two put it in opposite orders, each by more than any stated margin, and it's otherwise too close to tell if one is within that margin. Signs are counted likewise. A percentage is null where the mean size is within the margin. Agreement between methods doesn't show that they're right.", "quantities": [{"quantity": "the film's energy over the compound's usual crystal, against free H2O at 0 K, in meV per cation", "methods_and_checks": ["Single points, in VASP unless another code is named, on r²SCAN+rVV10 structures that the learned potential PET-MAD searched, at 0 K with static nuclei. One-shot HSE06 is HSE06's energy and levels on r²SCAN+rVV10's orbitals, without self-consistency. It hasn't been checked against measurements. A search with twice the effort, from another seed, found a lower form, by over 0.02 J/m², in 3 of 34 films with an ending or moved ions that keep their phase. The largest gain was 0.09 J/m², or 8% of their mean surface energy. The records give the forms so found, but a film with no such start may have missed as much."], "members": [{"member": "n = 1", "note": "Its faces have over 11 μC/cm² of uncancelled charge. The bare film that its change counts from is only metastable, 0.21 J/m² over one that has left the phase, in r²SCAN+rVV10.", "r²SCAN+rVV10": 555.3, "r²SCAN": 501.4, "PBEsol": 477.2, "LDA": 525.8, "one-shot HSE06": 478.9}, {"member": "n = 3", "note": "Its faces have over 11 μC/cm² of uncancelled charge. The bare film that its change counts from is only metastable, 0.21 J/m² over one that has left the phase, in r²SCAN+rVV10.", "r²SCAN+rVV10": 419.4, "r²SCAN": 384.6, "PBEsol": 364.0, "LDA": 384.2, "one-shot HSE06": 390.7}], "agreement": {"margin": 3.0, "all methods": {"on_each_member's_sign": {"agree": 2, "disagree": 0}, "on_each_pair's_order": {"agree": 1, "disagree": 0}}, "r²SCAN against r²SCAN+rVV10": {"on_each_member's_sign": {"agree": 2, "disagree": 0}, "on_each_pair's_order": {"agree": 1, "disagree": 0}, "mean_difference": -44.3, "mean_absolute_difference_as_percent_of_the_mean_size": 9.1, "mean_absolute_difference_in_changes_between_members_as_percent_of_their_mean_size": 14.1}, "PBEsol against r²SCAN+rVV10": {"on_each_member's_sign": {"agree": 2, "disagree": 0}, "on_each_pair's_order": {"agree": 1, "disagree": 0}, "mean_difference": -66.7, "mean_absolute_difference_as_percent_of_the_mean_size": 13.7, "mean_absolute_difference_in_changes_between_members_as_percent_of_their_mean_size": 16.7}, "LDA against r²SCAN+rVV10": {"on_each_member's_sign": {"agree": 2, "disagree": 0}, "on_each_pair's_order": {"agree": 1, "disagree": 0}, "mean_difference": -32.3, "mean_absolute_difference_as_percent_of_the_mean_size": 6.6, "mean_absolute_difference_in_changes_between_members_as_percent_of_their_mean_size": 4.2}, "one-shot HSE06 against r²SCAN+rVV10": {"on_each_member's_sign": {"agree": 2, "disagree": 0}, "on_each_pair's_order": {"agree": 1, "disagree": 0}, "mean_difference": -52.5, "mean_absolute_difference_as_percent_of_the_mean_size": 10.8, "mean_absolute_difference_in_changes_between_members_as_percent_of_their_mean_size": 35.1}}}, {"quantity": "the film's gap, in eV", "methods_and_checks": ["Single points, in VASP unless another code is named, on r²SCAN+rVV10 structures that the learned potential PET-MAD searched, at 0 K with static nuclei. One-shot HSE06 is HSE06's energy and levels on r²SCAN+rVV10's orbitals, without self-consistency. The crystals' ionisation energies in HSE06, one-shot or self-consistent, against 9 from photoemission on oxides and GaN: 7% off on average (our mark is 10%), and 3 are too large in size; the changes between them are 71% off (mark 50%), and 24 of 27 go the right way. This missed our marks. A search with twice the effort, from another seed, found a lower form, by over 0.02 J/m², in 3 of 34 films with an ending or moved ions that keep their phase. The largest gain was 0.09 J/m², or 8% of their mean surface energy. The records give the forms so found, but a film with no such start may have missed as much. With hydrogen on the faces, the levels depend on which of several nearly tied arrangements is lowest. In 33 of our first 94 watered films with several forms, those within 0.1 eV of each other differed by over 0.5 eV in the vacuum's step, and by up to 1.9 eV, or 30% of an ionisation energy. One-shot gaps are wider than self-consistent ones by 10% in TiO2, 32% in CeO2, and within 5% of them in our other compounds that had both."], "members": [{"member": "n = 1", "note": "Its faces have over 11 μC/cm² of uncancelled charge. The bare film that its change counts from is only metastable, 0.21 J/m² over one that has left the phase, in r²SCAN+rVV10.", "r²SCAN+rVV10": 3.36, "one-shot HSE06": 4.43}, {"member": "n = 3", "note": "Its faces have over 11 μC/cm² of uncancelled charge. The bare film that its change counts from is only metastable, 0.21 J/m² over one that has left the phase, in r²SCAN+rVV10.", "r²SCAN+rVV10": 3.58, "one-shot HSE06": 4.59}], "agreement": {"margin": 0.05, "one-shot HSE06 against r²SCAN+rVV10": {"on_each_member's_sign": {"agree": 2, "disagree": 0}, "on_each_pair's_order": {"agree": 1, "disagree": 0}, "mean_difference": 1.04, "mean_absolute_difference_as_percent_of_the_mean_size": 30.0, "mean_absolute_difference_in_changes_between_members_as_percent_of_their_mean_size": 27.3}}}, {"quantity": "the energy of the change from the bare film, against free H2O at 0 K, in eV for each pair of charges", "methods_and_checks": ["Single points, in VASP unless another code is named, on r²SCAN+rVV10 structures that the learned potential PET-MAD searched, at 0 K with static nuclei. One-shot HSE06 is HSE06's energy and levels on r²SCAN+rVV10's orbitals, without self-consistency. It hasn't been checked against measurements. A search with twice the effort, from another seed, found a lower form, by over 0.02 J/m², in 3 of 34 films with an ending or moved ions that keep their phase. The largest gain was 0.09 J/m², or 8% of their mean surface energy. The records give the forms so found, but a film with no such start may have missed as much."], "members": [{"member": "n = 1", "note": "Its faces have over 11 μC/cm² of uncancelled charge. The bare film that its change counts from is only metastable, 0.21 J/m² over one that has left the phase, in r²SCAN+rVV10.", "r²SCAN+rVV10": -3.749, "r²SCAN": -3.628, "PBEsol": -3.327, "LDA": -3.449, "one-shot HSE06": -3.359}, {"member": "n = 3", "note": "Its faces have over 11 μC/cm² of uncancelled charge. The bare film that its change counts from is only metastable, 0.21 J/m² over one that has left the phase, in r²SCAN+rVV10.", "r²SCAN+rVV10": -2.699, "r²SCAN": -2.456, "PBEsol": -2.316, "LDA": -2.66, "one-shot HSE06": -2.061}], "agreement": {"margin": 0.03, "all methods": {"on_each_member's_sign": {"agree": 2, "disagree": 0}, "on_each_pair's_order": {"agree": 1, "disagree": 0}}, "r²SCAN against r²SCAN+rVV10": {"on_each_member's_sign": {"agree": 2, "disagree": 0}, "on_each_pair's_order": {"agree": 1, "disagree": 0}, "mean_difference": 0.182, "mean_absolute_difference_as_percent_of_the_mean_size": 5.6, "mean_absolute_difference_in_changes_between_members_as_percent_of_their_mean_size": 11.6}, "PBEsol against r²SCAN+rVV10": {"on_each_member's_sign": {"agree": 2, "disagree": 0}, "on_each_pair's_order": {"agree": 1, "disagree": 0}, "mean_difference": 0.403, "mean_absolute_difference_as_percent_of_the_mean_size": 12.5, "mean_absolute_difference_in_changes_between_members_as_percent_of_their_mean_size": 3.7}, "LDA against r²SCAN+rVV10": {"on_each_member's_sign": {"agree": 2, "disagree": 0}, "on_each_pair's_order": {"agree": 1, "disagree": 0}, "mean_difference": 0.169, "mean_absolute_difference_as_percent_of_the_mean_size": 5.3, "mean_absolute_difference_in_changes_between_members_as_percent_of_their_mean_size": 24.9}, "one-shot HSE06 against r²SCAN+rVV10": {"on_each_member's_sign": {"agree": 2, "disagree": 0}, "on_each_pair's_order": {"agree": 1, "disagree": 0}, "mean_difference": 0.514, "mean_absolute_difference_as_percent_of_the_mean_size": 15.9, "mean_absolute_difference_in_changes_between_members_as_percent_of_their_mean_size": 23.6}}}, {"quantity": "the vacuum's level beside the polarisation's negative face, over that beside its positive one, in eV", "methods_and_checks": ["Single points, in VASP unless another code is named, on r²SCAN+rVV10 structures that the learned potential PET-MAD searched, at 0 K with static nuclei. One-shot HSE06 is HSE06's energy and levels on r²SCAN+rVV10's orbitals, without self-consistency. It hasn't been checked against measurements. A search with twice the effort, from another seed, found a lower form, by over 0.02 J/m², in 3 of 34 films with an ending or moved ions that keep their phase. The largest gain was 0.09 J/m², or 8% of their mean surface energy. The records give the forms so found, but a film with no such start may have missed as much. With hydrogen on the faces, the levels depend on which of several nearly tied arrangements is lowest. In 33 of our first 94 watered films with several forms, those within 0.1 eV of each other differed by over 0.5 eV in the vacuum's step, and by up to 1.9 eV, or 30% of an ionisation energy."], "members": [{"member": "n = 1", "note": "Its faces have over 11 μC/cm² of uncancelled charge. The bare film that its change counts from is only metastable, 0.21 J/m² over one that has left the phase, in r²SCAN+rVV10.", "r²SCAN+rVV10": 0.7, "r²SCAN": 0.7, "PBEsol": 0.62, "LDA": 0.6}, {"member": "n = 3", "note": "Its faces have over 11 μC/cm² of uncancelled charge. The bare film that its change counts from is only metastable, 0.21 J/m² over one that has left the phase, in r²SCAN+rVV10.", "r²SCAN+rVV10": -1.09, "r²SCAN": -1.09, "PBEsol": -1.0, "LDA": -0.97}], "agreement": {"margin": 0.05, "all methods": {"on_each_member's_sign": {"agree": 2, "disagree": 0}, "on_each_pair's_order": {"agree": 1, "disagree": 0}}, "r²SCAN against r²SCAN+rVV10": {"on_each_member's_sign": {"agree": 2, "disagree": 0}, "on_each_pair's_order": {"agree": 1, "disagree": 0}, "mean_difference": 0.0, "mean_absolute_difference_as_percent_of_the_mean_size": 0.0, "mean_absolute_difference_in_changes_between_members_as_percent_of_their_mean_size": 0.0}, "PBEsol against r²SCAN+rVV10": {"on_each_member's_sign": {"agree": 2, "disagree": 0}, "on_each_pair's_order": {"agree": 1, "disagree": 0}, "mean_difference": 0.005, "mean_absolute_difference_as_percent_of_the_mean_size": 9.5, "mean_absolute_difference_in_changes_between_members_as_percent_of_their_mean_size": 9.5}, "LDA against r²SCAN+rVV10": {"on_each_member's_sign": {"agree": 2, "disagree": 0}, "on_each_pair's_order": {"agree": 1, "disagree": 0}, "mean_difference": 0.01, "mean_absolute_difference_as_percent_of_the_mean_size": 12.3, "mean_absolute_difference_in_changes_between_members_as_percent_of_their_mean_size": 12.3}}}, {"quantity": "the polar shift in the film's middle, as a percentage of the crystal's", "methods_and_checks": ["Single points, in VASP unless another code is named, on r²SCAN+rVV10 structures that the learned potential PET-MAD searched, at 0 K with static nuclei. One-shot HSE06 is HSE06's energy and levels on r²SCAN+rVV10's orbitals, without self-consistency. It hasn't been checked against measurements. A search with twice the effort, from another seed, found a lower form, by over 0.02 J/m², in 3 of 34 films with an ending or moved ions that keep their phase. The largest gain was 0.09 J/m², or 8% of their mean surface energy. The records give the forms so found, but a film with no such start may have missed as much. With hydrogen on the faces, the levels depend on which of several nearly tied arrangements is lowest. In 33 of our first 94 watered films with several forms, those within 0.1 eV of each other differed by over 0.5 eV in the vacuum's step, and by up to 1.9 eV, or 30% of an ionisation energy."], "members": [{"member": "n = 1", "note": "Its faces have over 11 μC/cm² of uncancelled charge. The bare film that its change counts from is only metastable, 0.21 J/m² over one that has left the phase, in r²SCAN+rVV10.", "r²SCAN+rVV10": 85.0}, {"member": "n = 3", "note": "Its faces have over 11 μC/cm² of uncancelled charge. The bare film that its change counts from is only metastable, 0.21 J/m² over one that has left the phase, in r²SCAN+rVV10.", "r²SCAN+rVV10": 140.0}]}]}